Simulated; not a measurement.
{"formula": "Ni5Ir2Zn", "space_group": "Fmm2", "property": "relaxed structure and formation energy", "method": {"name": "r²SCAN", "program": "dft", "known_error": "On magnetic metals in our tests, it missed measured formation enthalpies by 0.08 eV per atom and volumes by 2% on average. Its competing phases and elements may have used any of our builds. Put on one zero, their energies agreed within 0.13 meV per atom in nine of ten, but about one magnetic run in fifty ended in another state."}, "notes": ["A learned potential took the relaxation's first steps, and DFT finished it. No distortion of lower symmetry was looked for, except any that an order of spins or orbitals brings, so the crystal may be unstable against one.", "The values with spin–orbit coupling rest on a further run, with no atom moved and the spins started along c. All the others leave it out.", "The hull is built from a list of measured and predicted phases of these elements, in the same method. Most of those were relaxed by a learned potential and then loosely by DFT, which in a few left the potential's cell as it was.", "In our tests the cohesive energies of 22 transition metals missed by 0.4 eV per atom on average, and a compound carries its elements' errors in proportion.", "The states at the Fermi level are averaged over about 0.1 eV.", "A label such as Ni1 counts that element's sites, in the structure's order.", "The formation energy is relative to ferromagnetic fcc Ni, fcc Ir and hcp Zn.", "Our list of phases has no other structure of this formula, so none was compared.", "r²SCAN can give a metal moments that are too large, or that the real one lacks, and can choose the wrong order."], "values": {"formation_energy_eV_per_atom": -0.035, "energy_above_hull_meV_per_atom": 39, "cohesive_energy_eV_per_atom": 4.91, "band_gap_eV": 0.0, "states_at_fermi_level_per_eV_per_atom": 1.12, "unenhanced_sommerfeld_coefficient_mJ_per_K2_per_mol_of_atoms": 2.64, "density_g_per_cm3": 12.98, "volume_Å3_per_atom": 11.88, "magnetic_order": "ferromagnetic", "kind_of_order_is_decided_in_this_method": true, "net_moment_μB_per_formula_unit": 3.75, "formation_energy_with_spin_orbit_eV_per_atom": -0.045, "band_gap_with_spin_orbit_eV": 0.0, "states_at_fermi_level_with_spin_orbit_per_eV_per_atom": 1.15, "dimensions_of_bonding": 3, "is_polar": true, "nearest_neighbours_Å": {"Ni–Zn": 2.52, "Ni–Ir": 2.53, "Ni–Ni": 2.53}, "neighbours": {"Ni1": "8 Ni (2 at 2.53, 4 at 2.56 and 2 at 2.57 Å), 2 Ir at 2.54 Å and 2 Zn at 2.59 Å [anticuboctahedron]", "Ni2": "4 Ir (2 at 2.54 and 2 at 2.57 Å), 2 Zn at 2.54 Å and 6 Ni (4 at 2.56 and 2 at 2.59 Å) [anticuboctahedron]", "Ni3": "2 Zn at 2.52 and 2.59 Å, 4 Ir (2 at 2.53 and 2 at 2.57 Å) and 6 Ni at 2.53 to 2.64 Å [anticuboctahedron]", "Ir": "9 Ni (2 at 2.53, 3 at 2.54 and 4 at 2.57 Å), 2 Ir at 2.59 Å and 1 Zn at 2.63 Å [anticuboctahedron]", "Zn": "10 Ni (2 at 2.52, 4 at 2.54 and 4 at 2.59 Å) and 2 Ir at 2.63 Å [anticuboctahedron]"}, "lowest_mixture_of_other_formulas": [{"formula": "NiIr", "space_group": "I4_1/amd", "share_of_atoms": 0.5, "formation_energy_eV_per_atom": -0.021, "structure_is_from": "Alexandria"}, {"formula": "NiZn", "space_group": "P4/mmm", "share_of_atoms": 0.25, "formation_energy_eV_per_atom": -0.254, "structure_is_from": "the Materials Project"}, {"formula": "Ni", "share_of_atoms": 0.25}], "energy_above_that_mixture_meV_per_atom": 39}, "structure": {"cell": {"a": 5.186, "b": 8.345, "c": 8.788}, "sites": [["Ni", "4a", 0, 0, 0], ["Ni", "8b", 0.25, 0.25, 0.0804], ["Ni", "8d", 0.2459, 0, 0.2492], ["Ir", "8c", 0, 0.2453, 0.8284], ["Zn", "4a", 0, 0, 0.5051]], "relaxed_in": "r²SCAN", "before_relaxation": {"source": "a calculated one from the Alexandria database", "space_group": "Fmm2", "cell": {"a": 5.236, "b": 8.434, "c": 8.87}, "sites": [["Ni", "4a", 0, 0, 0], ["Ni", "8b", 0.25, 0.25, 0.078], ["Ni", "8d", 0.2453, 0, 0.2505], ["Ir", "8c", 0, 0.2457, 0.8261], ["Zn", "4a", 0, 0, 0.5059]]}}, "run_times": {"relaxation_and_ground_state": ["The learned potential PET-OMat, first guess at the structure, which DFT may not use (8 atoms): 7 s on 4 vCPUs (AMD EPYC).", "r²SCAN single point, 10 runs (8 atoms): from 17 s (105 k-points, spin-polarised) to 42 s (8×8×8 k-mesh, spin-polarised, light settings) on 4 vCPUs (AMD EPYC), summing to 5.5 min.", "r²SCAN single point, 11 runs (spin-polarised): from 13 s (16 atoms, 256 k-points, light settings) to 44 s (16 atoms, 500 k-points) on 16 vCPUs (AMD EPYC), summing to 4.0 min.", "r²SCAN relaxation, 3 runs (spin-polarised): from 22 s (8 atoms, 360 k-points, 5 steps) to 54 s (16 atoms, 180 k-points, 6 steps) on 16 vCPUs (AMD EPYC), summing to 1.8 min.", "r²SCAN single point with band energies (8 atoms, 10×10×10 k-mesh, bands at 365 k-points, spin-polarised): 38 s on 16 vCPUs (AMD EPYC).", "r²SCAN single point with density of states (8 atoms, 6×6×6 k-mesh, 12×12×12 k-mesh for the density of states, spin-polarised): 22 s on 16 vCPUs (AMD EPYC).", "r²SCAN+SOC single point with density of states (8 atoms, 6×6×6 k-mesh, 12×12×12 k-mesh for the density of states): 54 s on 16 vCPUs (AMD EPYC).", "Together these used 2.4 vCPU-hours."]}}